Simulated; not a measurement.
{"series": "on hydroxylated α-Al₂O₃(0001), with 15.3 bridging OH per nm²: first a precursor of Al binds at O–H and loses Me as CH₄; and in this step the radical OH replaces the grafted group's Me, which leaves as a radical", "what_changes": "the rest of the precursor", "about": "These values are gathered from the members' own records, and the series may have further members that aren't given here. A pair of members is compared in the methods that have both. The methods disagree on it if two put it in opposite orders, each by more than any stated margin, and it's otherwise too close to tell if one is within that margin. Signs are counted likewise. A percentage is null where the mean size is within the margin. Agreement between methods doesn't show that they're right.", "quantities": [{"quantity": "the reaction energy, in eV", "methods_and_checks": ["Plane-wave PAW DFT on slabs in VASP 6.6.1, with no zero-point terms. A learned potential proposed the structures, r²SCAN+rVV10 converged them, and any other method is a single point on those. This sort of step hasn't been checked against measurements. Where 17 of our saddles' energies from the gas were set against experiments, mostly for small molecules on silicon and metals, r²SCAN+rVV10 was off by 0.38 eV on average (70% of their mean size), and too low in 16. On the same structures the error was 0.30 eV (55%) in rev-vdW-DF2, 0.28 eV (51%) in RPBE. These checks, and any counts of repeated searches, are from calculations in our DFT code, another code. On our DFT code's structures for 81 cases, VASP's barriers and energies differed from that code's by a mean 0.016 eV in r²SCAN+rVV10 (1.4% of their mean size), by 0.009 eV or less in HSE06-D3(BJ) and RPBE (under 1%), and by 0.031 eV in rev-vdW-DF2 (3%). In the 38 quickest of 64 cases that were repeated whole, r²SCAN+rVV10's values differed by a median 0.013 eV (1%). But three of those searches ended with another path or site, and had values up to fourfold, or 1.5 eV, apart. RPBE has no dispersion term, so can put a state that dispersion binds, as it does a large adsorbed molecule, far too high. The methods' agreement is therefore also counted without it."], "members": [{"member": "AlMe₂Cl monomer", "note": "Its own record lists a doubt.", "r²SCAN+rVV10": -2.5, "HSE06-D3(BJ)": -2.28, "rev-vdW-DF2": -2.43, "RPBE": -2.35}, {"member": "AlMe₃ monomer", "note": "Its own record lists a doubt.", "r²SCAN+rVV10": -2.39, "HSE06-D3(BJ)": -2.19, "rev-vdW-DF2": -2.35, "RPBE": -2.29}], "agreement": {"margin": 0.03, "all methods but RPBE": {"on_each_member's_sign": {"agree": 2, "disagree": 0}, "on_each_pair's_order": {"agree": 1, "disagree": 0}}, "all methods": {"on_each_member's_sign": {"agree": 2, "disagree": 0}, "on_each_pair's_order": {"agree": 1, "disagree": 0}}, "HSE06-D3(BJ) against r²SCAN+rVV10": {"on_each_member's_sign": {"agree": 2, "disagree": 0}, "on_each_pair's_order": {"agree": 1, "disagree": 0}, "mean_difference": 0.21, "mean_absolute_difference_as_percent_of_the_mean_size": 8.6, "mean_absolute_difference_in_changes_between_members_as_percent_of_their_mean_size": 18.2}, "rev-vdW-DF2 against r²SCAN+rVV10": {"on_each_member's_sign": {"agree": 2, "disagree": 0}, "on_each_pair's_order": {"agree": 1, "disagree": 0}, "mean_difference": 0.055, "mean_absolute_difference_as_percent_of_the_mean_size": 2.2, "mean_absolute_difference_in_changes_between_members_as_percent_of_their_mean_size": 27.3}, "RPBE against r²SCAN+rVV10": {"on_each_member's_sign": {"agree": 2, "disagree": 0}, "on_each_pair's_order": {"agree": 1, "disagree": 0}, "mean_difference": 0.125, "mean_absolute_difference_as_percent_of_the_mean_size": 5.1, "mean_absolute_difference_in_changes_between_members_as_percent_of_their_mean_size": 45.5}}}]}